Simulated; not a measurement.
{"formula": "LaScZn17", "space_group": "R3m", "property": "electric field gradients and quadrupole couplings", "method": {"name": "r²SCAN", "program": "dft", "known_error": "In our tests on 74 crystals, 83 quadrupole couplings of various elements lay typically 10% from the measured ones, and within 25% four times in five, though small ones can be far off."}, "notes": ["The gradients are for atoms at rest. Vzz is the tensor's principal value of largest size. A coupling is the size of eQVzz/h, for the isotope's tabulated quadrupole moment Q (Stone, IAEA, INDC(NDS)-0833, 2021). A site's number counts its element's sites in the structure's order."], "caution": "Some of these results are doubtful; see the notes after them.", "values": {"sites": {"La": {"Vzz_1e21_V_per_m2": -0.66, "asymmetry": 0.0, "isotope": "139La", "quadrupole_coupling_size_MHz": 3.3, "highest_NQR_line_MHz": 0.707}, "Sc": {"Vzz_1e21_V_per_m2": -0.53, "asymmetry": 0.0, "Vzz_axis": "along c (towards a neighbouring Zn)", "isotope": "45Sc", "quadrupole_coupling_size_MHz": 2.83, "highest_NQR_line_MHz": 0.606}, "Zn1": {"Vzz_1e21_V_per_m2": -2.76, "asymmetry": 0.0, "isotope": "67Zn", "quadrupole_coupling_size_MHz": 8.15, "highest_NQR_line_MHz": 2.44}, "Zn2": {"Vzz_1e21_V_per_m2": -2.89, "asymmetry": 0.0, "isotope": "67Zn", "quadrupole_coupling_size_MHz": 8.54, "highest_NQR_line_MHz": 2.56}, "Zn3": {"Vzz_1e21_V_per_m2": 1.27, "asymmetry": 0.59, "isotope": "67Zn", "quadrupole_coupling_size_MHz": 3.76, "highest_NQR_line_MHz": 1.06}, "Zn4": {"Vzz_1e21_V_per_m2": -1.4, "asymmetry": 0.12, "isotope": "67Zn", "quadrupole_coupling_size_MHz": 4.14, "highest_NQR_line_MHz": 1.24}, "Zn5": {"Vzz_1e21_V_per_m2": 1.74, "asymmetry": 0.06, "isotope": "67Zn", "quadrupole_coupling_size_MHz": 5.12, "highest_NQR_line_MHz": 1.54}, "Zn6": {"Vzz_1e21_V_per_m2": -3.26, "asymmetry": 0.71, "isotope": "67Zn", "quadrupole_coupling_size_MHz": 9.63, "highest_NQR_line_MHz": 2.67}}}, "structure": {"cell": {"a": 8.886, "c": 13.003}, "sites": [["La", "3a", 0, 0, 0.0008], ["Sc", "3a", 0, 0, 0.3314], ["Zn", "3a", 0, 0, 0.5601], ["Zn", "3a", 0, 0, 0.7587], ["Zn", "9b", 0.1666, 0.8334, 0.15], ["Zn", "9b", 0.1688, 0.8312, 0.4985], ["Zn", "9b", 0.1742, 0.8258, 0.8448], ["Zn", "18c", 0.0405, 0.3696, 0.3307]], "relaxed_in": "r²SCAN", "starting_structure": "a calculated one from the Alexandria database"}, "ground_state": {"method": "r²SCAN", "program": "dft", "energy_above_hull_meV_per_atom": 20, "magnetic_order": "none"}, "notes_on_the_results": {"notes": ["At La, Zn1, Zn2, Zn3, Zn4, Zn5 and Zn6, a coarser mesh of k-points may change the gradient by up to a quarter, or by 0.04 × 10²¹ V/m² where it is small."]}, "run_times": {"this_property": ["r²SCAN single point with electric field gradients, 2 runs (19 atoms): 32 s (400 k-points) and 47 s (686 k-points) on 16 vCPUs (AMD EPYC)."]}}